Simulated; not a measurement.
{"formula": "Ca2NiMnCm2O8", "space_group": "Cm", "property": "effective masses", "method": {"name": "r²SCAN+U without spin–orbit coupling or phonons, as the bare bands' conductivity masses, averaged over each edge's carriers at 300 K", "program": "The DFT code and BoltzTraP2 26.3.1", "known_error": "We have no test on magnets or on bands as narrow as its electrons', whose masses depend strongly on the functional and the U, and whose real carriers often hop as small polarons."}, "notes": ["A carrier's mass is the harmonic mean over directions.", "The distance to the next band is the least at one k-point, among the states within 0.1 eV of the edge.", "The moments are held in their order, which a real crystal may have lost at 300 K. Another order, even of nearly the same energy, can halve or double a heavy mass.", "These masses can depend strongly on the U, and with the same U two codes differed by a quarter in one of our tests. Real carriers in such a crystal may hop as small polarons, which are left out.", "In reality an actinide's 5f bands are much changed by spin–orbit coupling and by correlation, which are left out, so the figures for any edge that is made of them are only a rough guide.", "The remaining notes are on the crystal's structure and ground state.", "Nearly all the compounds of Cm from which the hull is built are copies of like elements' compounds, so a missing competing phase is likelier than usual.", "In our tests on oxides, the gap in r²SCAN with a U missed measured ones by 0.5 eV on average, and was about as often too wide as too narrow.", "With spin–orbit coupling a gap in r²SCAN+U is usually too narrow, so it needn't be nearer the real one than the gap without.", "r²SCAN+U can choose the wrong magnetic order, or give one to a crystal that really has none."], "caution": "The crystal's structure or ground state is in some doubt; see the notes after the results.", "structure": {"cell": {"a": 11.813, "b": 5.293, "c": 5.512, "beta": 90.46}, "sites": [["Ca", "2a", 0, 0, 0], ["Ca", "2a", 0.2131, 0, 0.5107], ["Ni", "2a", 0.3555, 0, 0.9858], ["Mn", "2a", 0.8581, 0, 0.4865], ["Cm", "2a", 0.4958, 0, 0.4661], ["Cm", "2a", 0.7177, 0, 0.9731], ["O", "2a", 0.0198, 0, 0.4346], ["O", "2a", 0.1838, 0, 0.929], ["O", "2a", 0.5326, 0, 0.0495], ["O", "2a", 0.6893, 0, 0.5423], ["O", "4b", 0.3391, 0.2534, 0.2488], ["O", "4b", 0.3748, 0.2551, 0.7269]], "relaxed_in": "r²SCAN+U (U = 2.4 eV on Ni and 1.7 eV on Mn)", "starting_structure": "a guess, made by putting other elements into another crystal's structure, with its cell estimated from like compounds, by learned potentials and a fit to DFT's volumes"}, "values": {"electron_mass_mₑ": 6.5, "electron_masses_by_direction_mₑ": {"along b": 3.5, "at 16° from the normal to the ab plane": 11, "at 16° from a": 12}, "electron_density_of_states_mass_mₑ": 8.6, "effective_density_of_conduction_states_at_300_K_per_cm3": 6.4e+20, "distance_to_the_next_conduction_band_of_its_spin_eV": 0.46, "hole_mass_mₑ": 0.95, "hole_masses_by_direction_mₑ": {"along b": 0.62, "along c": 0.67, "along a": 26}, "hole_density_of_states_mass_mₑ": 1.7, "effective_density_of_valence_states_at_300_K_per_cm3": 5.7e+19, "distance_to_the_next_valence_band_of_its_spin_eV": 0.05}, "ground_state": {"method": "r²SCAN+U", "program": "dft", "energy_above_hull_meV_per_atom": 34, "magnetic_order": "antiferromagnetic"}, "notes_on_the_results": {"notes": ["The magnetic cell is twice as large as the crystal's primitive cell. That folds the bands, so the next band can be the same one, brought from another wavevector.", "The remaining notes are on the crystal's structure and ground state.", "The ground state's band edges weren't searched for again with spin–orbit coupling, so its gap with that may be too wide."]}, "run_times": {"this_property": ["r²SCAN+U single point with band energies, 6 runs (28 atoms, 120 k-points, spin-polarised): from 2.4 min (bands at 52 k-points) to 12 min (bands at 320 k-points) on 16 vCPUs, summing to 47 min.", "BoltzTraP2, band interpolation and Boltzmann transport (28 atoms, 12 bands, 670 irreducible k-points): 28 s on 4 vCPUs (Intel Xeon).", "Together these used 13 vCPU-hours."]}}